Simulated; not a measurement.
{"title": "On bare rutile GeO₂(110), one Ge atom takes 2 HCOO", "sort": "removal by an acid", "process": "A model of a step in thermal atomic layer etching. Materials and reagents are varied systematically, so this pair needn't be a known or workable etch.", "surface": "bare rutile GeO₂(110). The reacting atom is one of the top Ge atoms, chosen for its low coordination. It starts with 5 O as neighbours.", "notation": "Each energy is that of its equation's right side less the left, so it's negative where energy is released. What isn't in square brackets is a gas.", "series": [{"series": "On oxides, a metal atom takes 2 HCOO", "what_changes": "the surface", "here": "bare rutile GeO₂(110)"}, {"series": "On the (110) face of a rutile dioxide, a metal atom takes 2 HCOO", "what_changes": "the compound", "here": "GeO₂"}, {"series": "On bare rutile GeO₂(110), one Ge atom takes 2 of an anionic ligand", "what_changes": "the ligand", "here": "HCOO"}, {"series": "On bare rutile GeO₂(110), one Ge atom takes one HCOO after another", "what_changes": "their number", "here": 2}], "method": {"slab": "The slab was cut from the bulk crystal, with 4 trilayers, of which the lowest 2 are held. Its back is bare and relaxed. For this record DFT relaxed all but the 96 held atoms of the slab's 192 (Ge₆₄O₁₂₈), in a periodic cell of 13.05 by 12.44 Å at 118° (1.43 nm²) that is 32.5 Å high.", "dft": "Plane-wave PAW DFT in our DFT code, with a cutoff of 570 eV (around which the plane waves fade out), the Γ point alone, Gaussian smearing of 0.02 eV and a dipole correction. Each gas is one molecule in a box, at the same cutoff. Structures were converged on r²SCAN+rVV10's own forces, to 0.03 eV/Å unless a doubt says otherwise, by our optimiser, in which a learned potential only chooses the next point. Each energy is then a single point with a search for lower electronic states, magnetic ones included. The values in HSE06-D3(BJ), rev-vdW-DF2, RPBE and ωB97M-V are such single points on r²SCAN+rVV10's structures, and not those methods' own minima or saddles. RPBE has no dispersion term, so can put a state that dispersion binds, as it does a large adsorbed molecule, far too high.", "search": "Each changed surface was searched with the potential PET-MAD-S 1.6, learned from r²SCAN without spin, with D3(BJ) added, in 432 to 528 relaxations from random starts, short hot dynamics, ligands placed anew, hops of anions and hops of protons. Only forms in which every ligand is whole and bonded to the reacting atom, and no other metal atom has moved by over 1.6 Å, were counted. Those counts include a deeper search, from new starts and with more moves of anions, for the surface with 1 HCOO on its Ge atom and 1 H on its O atoms and the surface with 2 HCOO on its Ge atom and 2 H on its O atoms. Molecules' shapes and spins were searched with the learned potential OrbMol-v2. DFT relaxed the lowest one or few of each, and its own lowest is given. A lower form may exist."}, "known_errors": ["This sort missed our check against whether acetylacetone etches oxide powders continuously, a little or not at all, which tests only an order. Over 9 cases, the energy of an atom's whole removal from one flat face in r²SCAN+rVV10 put 7 of 20 like pairs (35%) in the measured order, where the mark was 75% and chance gives 50%. So these energies alone don't tell which oxides an acid etches. No other acid was tested. Split afterwards, 4 of 6 pairs of one valence were right, but only 3 of the other 14. The likely reason is that these energies lack the entropy of the gas that is used up, and so favour a metal that takes more ligands.", "A search with twice the effort and another seed led DFT to a form of one of the changed surfaces over 0.1 eV lower in 11 of 46 repeated cases (by up to 1.33 eV). Those repeats were made without any deeper search. On halides, slabs with 1.5 to 2.1 times the atoms changed 12 cases' energies by 0.076 eV on average (2.1% of their mean size), and by at most 0.22. VASP, on the same structures and where it found the same total moments, changed 26 cases' energies by 0.035 eV on average (1.3% of their mean size), and by at most 0.18. A finer k-mesh changed 24 cases' energies by 0.007 eV on average (0.2% of their mean size), and by at most 0.08.", "With two or more ligands on the atom, one search alone can miss a far lower form. ", "Molecules and crystals passed our check of the changes between like cases, against measured or tabulated enthalpies, which include the vibrations that these energies lack. r²SCAN+rVV10's mean errors, with their shares of the enthalpies' mean size, were 0.17 eV (5%) for 19 sublimations of halides, 0.10 eV (9%) for 13 gaseous dimers and adducts, 0.31 eV (33%) for 9 gas reactions that each exchange two to four F for Cl (half of it from InF₃ alone) and 0.33 eV (35%) for 4 reactions that form gaseous acetylacetonates. In the first two groups its values mostly lie above the enthalpies. On r²SCAN+rVV10's structures the four shares were 4, 8, 50 and 52% in HSE06-D3(BJ); 11, 10, 39 and 46% in rev-vdW-DF2; 43, 42, 41 and 53% in RPBE; 4, 5, 35 and 24% in ωB97M-V.", "Energies are electronic ones, extrapolated to no smearing, with no zero-point, thermal or entropy terms and no spin–orbit coupling. They hold for this slab and coverage, and the slab's size wasn't varied for this case.", "These are differences between minima. No barrier was calculated, nor any decomposition of the ligands, and each gas is the one written molecule, though some would condense or form larger ones."], "doubts": ["Binding on this face changes with the number of layers. On the bare slab, split water is bound about 0.1 eV (7%) more weakly than with five or six."], "values": [{"quantity": "energy to take up the last ligand from its acid", "definition": "[the surface with 1 HCOO on its Ge atom and 1 H on its O atoms] + HCOOH → [the surface with 2 HCOO on its Ge atom and 2 H on its O atoms]", "eV": {"r²SCAN+rVV10": -0.16, "HSE06-D3(BJ)": 0.1, "rev-vdW-DF2": -0.03, "RPBE": 0.9, "ωB97M-V": -0.1}, "agreement": "The 4 methods with dispersion disagree on the sign, and span 0.26 eV, or 162% of r²SCAN+rVV10's value. RPBE, without dispersion, has the opposite sign to r²SCAN+rVV10."}], "notes": ["In the search for the surface with 2 HCOO on its Ge atom and 2 H on its O atoms, the learned potential met a form 2.17 eV below its own lowest, in which a ligand was no longer bonded to the reacting atom, and which DFT didn't calculate. That form was passed over, so the state may be metastable."], "states": {"about": "All of these are r²SCAN+rVV10's, unless a key names another method. An atom's number is its place in the cell, and a bonded neighbour is any atom within about 1.3 times the sum of the covalent radii. A slab's gap and edges are those of the whole thin slab at its k-points, surface states and underside included, so they aren't the material's own. The dipole is the whole cell's, and is positive where its positive end is on top. Numbers differ from state to state. Positions are those of the reacting atom, its ligands and their bonded neighbours, or of the atoms around a vacancy, with the vacuum along +z.", "each": [{"state": "the starting surface", "formula": "Ge₆₄O₁₂₈", "bonded_neighbours_Å": {"Ge154": "O138 1.79, O175 1.87, O170 1.87, O178 1.87, O183 1.87"}, "bonds_that_tie_it_to_the_surface_Å": {"Ge154": [1.79, 1.87, 1.87, 1.87, 1.87]}, "bader_charges_e": {"Ge154": 2.53}, "gap_eV": {"r²SCAN+rVV10": 2.3, "HSE06-D3(BJ)": 3.5}, "band_edges_from_the_vacuum_eV": {"r²SCAN+rVV10": {"highest_filled": -8.28, "lowest_empty": -5.98}, "HSE06-D3(BJ)": {"highest_filled": -9.14, "lowest_empty": -5.64}}, "dipole_e_Å": 0.0, "positions_Å": "O138 6.08 6.84 14.67; Ge154 6.08 6.84 16.47; O170 6.79 8.54 16.76; O175 4.27 7.17 16.76; O178 7.89 6.50 16.76; O183 5.37 5.14 16.76"}, {"state": "the surface with 1 HCOO on its Ge atom and 1 H on its O atoms", "formula": "Ge₆₄CH₂O₁₃₀", "other_starts_relaxed_by_dft_lie_higher_by_eV": [0.04, 0.06], "bonded_neighbours_Å": {"Ge154": "O170 1.85, O175 1.88, O178 1.88, O138 1.89, O183 1.90, O195 1.99", "H197": "O186 0.97"}, "bonds_that_tie_it_to_the_surface_Å": {"Ge154": [1.85, 1.88, 1.88, 1.89, 1.9]}, "ligands'_bonds_to_metal_atoms_Å": ["HCOO: O193–Ge156 1.96, O195–Ge154 1.99"], "rise_from_its_starting_place_Å": 0.13, "bader_charges_e": {"Ge154": 2.59, "O193": -1.22, "O195": -1.24, "sum over the ligands": -0.63}, "gap_eV": {"r²SCAN+rVV10": 2.35, "HSE06-D3(BJ)": 3.54}, "dipole_e_Å": 0.55}, {"state": "the surface with 2 HCOO on its Ge atom and 2 H on its O atoms", "formula": "Ge₆₄C₂H₄O₁₃₂", "other_starts_relaxed_by_dft_lie_higher_by_eV": [0.15, 0.25, 0.33], "bonded_neighbours_Å": {"Ge154": "O183 1.87, O170 1.87, O175 1.93, O178 1.93, O199 2.10, O193 2.11", "H197": "O191 0.97", "H198": "O187 0.97"}, "bonds_that_tie_it_to_the_surface_Å": {"Ge154": [1.87, 1.87, 1.93, 1.93]}, "ligands'_bonds_to_metal_atoms_Å": ["HCOO: O193–Ge154 2.11, O195–Ge159 1.96", "HCOO: O199–Ge154 2.10, O201–Ge156 1.96"], "rise_from_its_starting_place_Å": 0.71, "bader_charges_e": {"Ge154": 2.52, "O193": -1.21, "O195": -1.26, "O199": -1.21, "O201": -1.26, "sum over the ligands": -1.29}, "gap_eV": {"r²SCAN+rVV10": 2.33, "HSE06-D3(BJ)": 3.53}, "band_edges_from_the_vacuum_eV": {"r²SCAN+rVV10": {"highest_filled": -6.93, "lowest_empty": -4.6}, "HSE06-D3(BJ)": {"highest_filled": -7.76, "lowest_empty": -4.24}}, "dipole_e_Å": 1.07, "positions_Å": "Ge154 6.08 6.84 17.18; Ge156 8.61 8.17 16.60; Ge159 3.56 5.50 16.60; O170 6.75 8.55 16.84; O175 4.29 7.20 16.56; O178 7.88 6.47 16.56; O183 5.41 5.12 16.84; O187 7.12 10.96 17.98; O191 5.05 2.72 17.98; O193 4.96 7.07 18.95; C194 3.99 6.37 19.26; O195 3.44 5.46 18.56; H196 3.56 6.52 20.26; H197 4.69 3.36 18.60; H198 7.47 10.31 18.61; O199 7.19 6.60 18.95; C200 8.17 7.30 19.26; O201 8.73 8.21 18.56; H202 8.59 7.15 20.26"}, {"state": "HCOOH", "formula": "CH₂O₂", "bonded_neighbours_Å": {"H1": "O2 0.97"}, "bader_charges_e": {"H1": 0.59, "O4": -1.21}}]}, "run_times": ["r²SCAN+rVV10 relaxation in our DFT code, with the learned potential PET-MAD choosing the steps, 8 runs (192 to 202 atoms): 60 to 139 s each on 16 vCPUs (AMD EPYC, Intel Xeon).", "r²SCAN+rVV10 single point in our DFT code, with a search for lower electronic states, 8 runs (192 to 202 atoms): 128 to 504 s each on 16 vCPUs (AMD EPYC, Intel Xeon).", "search for low forms with the learned potential PET-MAD and D3(BJ), 7 runs (192 to 202 atoms): 2,988 to 8,402 s each on 16 vCPUs (AMD EPYC, Intel Xeon).", "rev-vdW-DF2 single point in our DFT code, with a search for lower electronic states, 3 runs (192 to 202 atoms): 152 to 177 s each on 16 vCPUs (AMD EPYC 9755).", "RPBE single point in our DFT code, with a search for lower electronic states, 3 runs (192 to 202 atoms): 92 to 140 s each on 16 vCPUs (AMD EPYC, AMD EPYC 9755).", "HSE06-D3(BJ) single point in our DFT code, with a search for lower electronic states, 3 runs (192 to 202 atoms): 20 to 26 s each on one H100.", "ωB97M-V single point in our DFT code, with a search for lower electronic states, 3 runs (192 to 202 atoms): 46 to 71 s each on one H100.", "search for a molecule's low forms with the learned potential OrbMol-v2 (5 atoms): 11 s on 8 vCPUs (AMD EPYC).", "r²SCAN+rVV10 relaxation of a molecule in our DFT code, with the learned potential OrbMol-v2 choosing the steps (5 atoms): 16 s on 16 vCPUs (AMD EPYC).", "r²SCAN+rVV10 single point of a molecule in our DFT code, with a search for lower electronic states (5 atoms): 40 s on 8 vCPUs (AMD EPYC).", "rev-vdW-DF2 single point of a molecule in our DFT code, with a search for lower electronic states (5 atoms): 21 s on 8 vCPUs (AMD EPYC).", "RPBE single point of a molecule in our DFT code, with a search for lower electronic states (5 atoms): 13 s on 8 vCPUs (AMD EPYC).", "HSE06-D3(BJ) single point of a molecule in our DFT code, with a search for lower electronic states (5 atoms): 28 s on 8 vCPUs (AMD EPYC).", "ωB97M-V single point of a molecule in our DFT code, with a search for lower electronic states (5 atoms): 72 s on 8 vCPUs (AMD EPYC)."]}